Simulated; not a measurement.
{"formula": "Zn2P2S6", "space_group": "R-3", "property": "orbital make-up of the electronic states", "method": {"name": "r²SCAN+rVV10, with Löwdin's projections of the states", "program": "our DFT code", "known_error": "In our tests on 61 crystals, our DFT code and VASP agreed within 0.05 eV on a centre and 1 point on a share nine times in ten, but another choice of orbitals often changes a share by 10 to 60% of itself, and typically moves a centre by 0.1 eV, or by 0.3 for an early metal's d and 0.7 for a metal's p."}, "notes": ["Our DFT code projects the states on free atoms' orbitals, made orthogonal by Löwdin's method, and our own script averages over energy, so counts and shares are approximate.", "A shell's centre is the mean energy of the middle 80% of its filled states, over all its element's atoms, and its marks are the means around their 10% and 90% points. Its count includes its share of the bonds, so a formally empty shell has one too.", "In our tests against measurement (in arXiv:1505.05245 and arXiv:2007.11150), r²SCAN put the d states of Zn and Cd 1.6 to 3.2 eV too high.", "Energies are from the valence-band top, and states are counted down to −17 eV. A shell may have gaps between its marks, so its centre is a mean and needn't be a level. Weight in a distant band can pull a mark far out, and the centre too.", "The shares of the highest filled and the lowest empty state are means over any states that are degenerate with them. Those within 0.3 eV can differ, since a flatter band nearby can outweigh that state.", "The remaining notes are on the crystal's structure and ground state.", "The gap in r²SCAN+rVV10 is typically 20 to 30% too narrow, by our tests."], "caution": "Some of these results are doubtful; see the notes after them.", "values": {"filled_shells": {"Zn 3d": {"electrons_per_atom": 10.0, "centre_eV": -6.29, "lower_mark_eV": -6.6, "upper_mark_eV": -5.6}, "P 3p": {"electrons_per_atom": 2.9, "centre_eV": null, "lower_mark_eV": null, "upper_mark_eV": -2.6}, "S 3p": {"electrons_per_atom": 4.7, "centre_eV": -2.79, "lower_mark_eV": -6.5, "upper_mark_eV": -0.6}}, "shares_within_0.3_eV_of_the_valence_band_top_percent": {"S 3p": 94, "Zn 3d": 3, "P 3p": 1, "the rest": 2}, "shares_within_0.3_eV_of_the_conduction_band_bottom_percent": {"S 3p": 21, "P 3p": 9, "the rest": 70}, "shares_of_the_highest_filled_state_percent": {"S 3p": 96, "Zn 3d": 3, "the rest": 1}, "shares_of_the_lowest_empty_state_percent": {"S 3p": 16, "P 3p": 8, "the rest": 76}}, "structure": {"cell": {"a": 5.946, "c": 19.301}, "sites": [["Zn", "6c", 0, 0, 0.167], ["P", "6c", 0, 0, 0.4431], ["S", "18f", 0.0009, 0.3315, 0.5827]], "relaxed_in": "r²SCAN+rVV10", "starting_structure": "a calculated one from the Open Quantum Materials Database"}, "ground_state": {"method": "r²SCAN+rVV10", "program": "our DFT code", "energy_above_hull_meV_per_atom": 0, "magnetic_order": "none"}, "notes_on_the_results": {"notes": ["Part of P 3p lies far down, among the s bands, which pull its lower mark down to −13.5 eV, and can pull its centre too, which comes out at −7.43 eV, so neither is given as a value.", "The rest of the states lies in shells that aren't named, such as most elements' outer s, or in no orbital, as between the atoms. At the conduction-band bottom it is so large that the named shells are a poor description. Most metals' empty p shells aren't projected on, so their neighbours' counts and shares take in part of that weight."]}, "run_times": {"this_property": ["Our DFT code, r²SCAN+rVV10 single point with density of states (10 atoms, 5×5×5 k-mesh, 11×11×11 k-mesh for the density of states): 14 s on 16 vCPUs (AMD EPYC)."]}}